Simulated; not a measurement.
{"formula": "GdFePoO6", "space_group": "P-31c", "property": "refractive index and optical absorption", "method": {"name": "r²SCAN+U by independent particles, moved to HSE06's gap, without excitons, local fields, phonons or spin–orbit coupling", "program": "dft", "known_error": "We have no test on magnets, and in our tests on 54 other crystals with direct gaps over 1.2 eV, it missed the refractive index measured below the gap by 3% on average."}, "notes": ["In a magnet one shift for all transitions is crude, and those within an ion's own shell, which colour many such crystals, are missing. With Po, spin–orbit coupling could lower the edge by anything from almost nothing to about 1.2 eV, and no value from this spectrum is corrected for that. If p, d or f levels of Po form a band edge, spin–orbit coupling mixes them, which can brighten a weak or forbidden transition, though not one that parity forbids. r²SCAN+U misplaces the f levels of Gd, so the transitions from or to them are unreliable.", "Spin–orbit coupling, which is left out, may change the gap and this spectrum.", "The onsets share the error of HSE06's gap. In our tests on 44 magnetic insulators of 3d metals, HSE06 missed the measured gap, mostly an edge of absorption, by 0.7 eV on average, and was usually too wide.", "The remaining notes are on the crystal's structure and ground state.", "Nearly all the compounds of Po from which the hull is built are copies of like elements' compounds, so a missing competing phase is likelier than usual.", "Without spin–orbit coupling, the gap in r²SCAN+U of a compound of Pb, Bi or Po can be far wider than the real one, as it is in PbTe and Bi₂Te₃.", "r²SCAN+U can choose the wrong magnetic order, or give one to a crystal that really has none."], "caution": "The crystal's structure or ground state is in some doubt; see the notes after the results.", "structure": {"cell": {"a": 5.301, "c": 9.942}, "sites": [["Gd", "2b", 0, 0, 0], ["Fe", "2c", "1/3", "2/3", 0.25], ["Po", "2d", "2/3", "1/3", 0.25], ["O", "12i", -0.0018, 0.3583, 0.6377]], "relaxed_in": "r²SCAN+U (U = 2.5 eV on Fe)", "starting_structure": "a guess, made by putting other elements into another crystal's structure, with its cell estimated from like compounds, by learned potentials and a fit to DFT's volumes"}, "values": {"refractive_index_at_long_wavelengths": 2.11, "electronic_permittivity": 4.46, "refractive_index_at_589_nm": 2.2, "refractive_index_at_589_nm_by_polarisation": {"across c": 2.24, "along c": 2.12}, "birefringence_at_long_wavelengths": 0.107, "birefringence_at_589_nm": 0.123, "abbe_number": null, "onset_of_direct_absorption_at_1_per_μm_eV": 3.11, "onset_above_band_gap_eV": 0.61, "onset_of_direct_absorption_at_10_per_μm_eV": 3.61, "direct_absorption_at_589_nm_per_μm": 0, "efficiency_of_an_ideal_solar_cell_0.5_μm_thick_by_direct_absorption_percent": 2.8}, "ground_state": {"method": "r²SCAN+U", "program": "dft", "energy_above_hull_meV_per_atom": 55, "magnetic_order": "ferromagnetic", "kind_of_order_is_decided_in_this_method": false}, "notes_on_the_results": {"notes": ["Every transition is moved up by 1.09 eV, which makes the least direct gap 2.79 eV, as in HSE06. The band gap in HSE06 is 2.50 eV, and without a phonon or the flip of a spin nothing is absorbed between the two.", "The transition across r²SCAN+U's least direct gap, at Γ, is forbidden or nearly so: its Kane energy 2|p|²/m is under 0.01 eV. The first transition at that point whose mean Kane energy is 1 eV or more lies 0.88 eV higher.", "Direct absorption that is under 1 per μm, but can still matter in a thick piece, begins at the least direct gap of 2.79 eV.", "The polarisations' onsets lie close together: their spread, from where one reaches 1 per μm to where all do, is 0.01 eV.", "Up to 10 eV, the mean ε₂, smoothed by 0.1 eV, has peaks of 3.4 at 4.6 eV, 2.7 at 5.8 eV and 5.7 at 7.9 eV.", "The mean index rises by 0.0796 from 656 to 486 nm, for an Abbe number of 15.1, which doesn't count, since with the flip of a spin the crystal could absorb some of that light across its band gap.", "Sunlight (AM1.5G) offers 6.2 mA/cm² above the band gap of 2.50 eV, of which a film 500 nm thick on a mirror, with no reflection at its front, absorbs 1.4 by direct transitions. With only the radiative loss of a perfect absorber with that gap, a film's efficiency would be 2.8%.", "The remaining notes are on the crystal's structure and ground state.", "The magnetic order is undecided, since the runs disagree on how the lowest states rank.", "The magnetic order is in doubt, since the runs that ranked the orders may have filled the orbitals differently."]}, "run_times": {"this_property": ["HSE06 single point with band energies (18 atoms, 48 k-points, bands at 3 k-points, spin-polarised): 48 s on 16 vCPUs (AMD EPYC).", "r²SCAN+U single point with independent-particle optics, 2 runs (18 atoms, 48 k-points, spin-polarised): 72 s (1 k-point for the optics, 60 empty bands) and 15 min (87 empty bands, k·p interpolation between the k-points) on 4 vCPUs (Intel Xeon).", "Together these used 76 vCPU-minutes."]}}